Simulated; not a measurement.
{"formula": "Hg3O2(SO4)", "space_group": "P3_1", "property": "electric field gradients and quadrupole couplings", "method": {"name": "r²SCAN", "program": "dft", "known_error": "These runs use's own PAW data, which differ from the ground state's."}, "notes": ["The gradients are for atoms at rest. Vzz is the tensor's principal value of largest size. A coupling is the size of eQVzz/h, for the isotope's tabulated quadrupole moment Q (Stone, IAEA, INDC(NDS)-0833, 2021). A site's number counts its element's sites in the structure's order.", "Spin–orbit coupling is left out, which can move the gradients at and beside Hg. In our tests it moved some heavy elements' by next to nothing, and Bi's in Bi₂Se₃ by over half."], "structure": {"cell": {"a": 7.066, "c": 10.226}, "sites": [["Hg", "3a", 0, 0.2967, 0], ["Hg", "3a", 0.1908, 0.689, 0.3455], ["Hg", "3a", 0.5007, 0.3099, 0.9873], ["S", "3a", 0.0088, 0.7789, -0.0038], ["O", "3a", 0.0604, 0.266, 0.2558], ["O", "3a", 0.0762, 0.6746, 0.0982], ["O", "3a", 0.1149, 0.0124, 0.3921], ["O", "3a", 0.1509, 0.6703, 0.6203], ["O", "3a", 0.392, 0.2515, 0.2355], ["O", "3a", 0.4761, 0.3289, 0.7131]], "relaxed_in": "r²SCAN", "starting_structure": "a measured one from the Crystallography Open Database"}, "values": {"sites": {"Hg1": {"Vzz_1e21_V_per_m2": -49.0, "asymmetry": 0.14, "Vzz_axis": "towards a neighbouring O", "isotope": "201Hg", "quadrupole_coupling_size_MHz": 458, "highest_NQR_line_MHz": 230}, "Hg2": {"Vzz_1e21_V_per_m2": -45.9, "asymmetry": 0.06, "Vzz_axis": "towards a neighbouring O", "isotope": "201Hg", "quadrupole_coupling_size_MHz": 429, "highest_NQR_line_MHz": 215}, "Hg3": {"Vzz_1e21_V_per_m2": -41.4, "asymmetry": 0.43, "Vzz_axis": "towards a neighbouring O", "isotope": "201Hg", "quadrupole_coupling_size_MHz": 387, "highest_NQR_line_MHz": 200}, "S": {"Vzz_1e21_V_per_m2": -0.72, "asymmetry": 0.36, "isotope": "33S", "quadrupole_coupling_size_MHz": 1.2, "highest_NQR_line_MHz": 0.614}, "O1": {"Vzz_1e21_V_per_m2": 13.3, "asymmetry": 0.15, "isotope": "17O", "quadrupole_coupling_size_MHz": 8.25, "highest_NQR_line_MHz": 2.46}, "O2": {"Vzz_1e21_V_per_m2": 13.0, "asymmetry": 0.04, "isotope": "17O", "quadrupole_coupling_size_MHz": 8.07, "highest_NQR_line_MHz": 2.42}, "O3": {"Vzz_1e21_V_per_m2": 12.9, "asymmetry": 0.12, "isotope": "17O", "quadrupole_coupling_size_MHz": 7.99, "highest_NQR_line_MHz": 2.39}, "O4": {"Vzz_1e21_V_per_m2": -10.9, "asymmetry": 0.32, "isotope": "17O", "quadrupole_coupling_size_MHz": 6.73, "highest_NQR_line_MHz": 1.98}, "O5": {"Vzz_1e21_V_per_m2": 13.2, "asymmetry": 0.21, "isotope": "17O", "quadrupole_coupling_size_MHz": 8.15, "highest_NQR_line_MHz": 2.42}, "O6": {"Vzz_1e21_V_per_m2": -11.1, "asymmetry": 0.12, "isotope": "17O", "quadrupole_coupling_size_MHz": 6.85, "highest_NQR_line_MHz": 2.05}}}, "ground_state": {"method": "r²SCAN", "program": "dft", "energy_above_hull_meV_per_atom": 0, "magnetic_order": "none"}, "notes_on_the_results": {"notes": ["We haven't compared a gradient at Hg1, Hg2 and Hg3 with measurement, so the known error doesn't cover it.", "The remaining notes are on the crystal's structure and ground state.", "At its size, the gap in r²SCAN is typically 20 to 40% too narrow, by our tests, and can be under half the real one."]}, "run_times": {"this_property": ["r²SCAN single point with electric field gradients (30 atoms, 81 k-points): 27 s on 4 vCPUs (Intel Xeon)."]}}